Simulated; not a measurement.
{"pair": "O–Fe", "atomic_numbers": [8, 26], "series": ["Short-range repulsion between O and another atom", "Short-range repulsion between Fe and another atom"], "about": "The energy of two neutral atoms as they're pushed together, over that of the separate atoms in the same method. It sets how an ion scatters and slows in plasma etching, sputtering and implantation. Each value is that of the lowest electronic state found with the nuclei at rest. A real collision can be too fast to stay in that state, and can eject electrons, and in a solid the neighbours change the last few eV.", "method": "All-electron calculations in PySCF, spin-unrestricted, with scalar relativity (spin-free X2C), Gaussian nuclei, density fitting and no spin–orbit coupling. The basis is Dyall's uncontracted all-electron triple-zeta one, to which we added even-tempered diffuse functions, and d and f functions in its gaps. It has no counterpoise correction. Of the functionals, r²SCAN is the main one, and only ωB97M-V has a term for dispersion.", "search": "At each distance r²SCAN searched the spins and the numbers of filled σ, π, δ and φ orbitals, in the like double-zeta basis, with real orbitals and the symmetry C2v. It moved one electron at a time, tried the neighbouring distances' configurations and orbitals, and tried opposite spins on the two atoms. The other methods ranked up to twelve of its configurations within 2 eV of its lowest, in that basis. Its own lowest few and each of theirs were then run in the triple-zeta basis, where each method gives its lowest. They all start from r²SCAN's orbitals, so they can miss a state that it puts higher or lacks, as where Hartree–Fock would part the two spins further, or slide into another of the same symmetry. No solution's stability was tested, so one may be a saddle point, and too high. For each free atom, up to eight within 2 eV were run in every method. A d-block atom was also run from every high-spin filling of its s and d orbitals, and of their hybrids. Under about 100 eV, Hartree–Fock then made a like search of its own for the pair, and gives the lower of its two results. MP2 and CCSD(T) weren't run on that search's states.", "correlated_methods": "CCSD(T) is unrestricted MP2 in the triple-zeta basis, plus the difference between CCSD(T) and MP2 in the double-zeta one, without its highest empty orbitals. For the pair it's the lowest over the configurations that are lowest in r²SCAN, ωB97M-V or MP2. A run with an amplitude over 0.6 has broken down, and isn't counted, for the pair or for an atom. CCSD(T) also needs the same Hartree–Fock determinant in both bases. So under 100 eV it isn't given where a jump in the difference between their MP2 correlation energies suggests otherwise, as at about 0.2% of points. MP2 and CCSD(T) correlate all 34 electrons.", "formulas": "ZBL, Kr–C and Molière aren't calculations of this pair. They're the general screened Coulomb formulas that simulators of sputtering and implantation use, with the last two on Firsov's screening length, as in SDTrimSP's manual (Mutzke et al., report IPP 2019-02).", "numerical_checks": "A sample of 89 pairs was searched again, about twice as widely. Atoms with open d shells are the hardest to search, and there is one such atom in 39 of those pairs, and two in 14. Of the sample's 1845 distances, the second search was over 0.05 eV lower at 5 (at worst by 0.08 eV, for Mg–La at 2.2 Å, or 4% of its energy of 2.11 eV), and the first at 4 (at worst by 0.12 eV, for Br–Zr at 2 Å, or 7.1% of its energy of -1.67 eV). At 24 test geometries of 12 pairs, a much finer grid, exact integrals on the same density, and dropping fewer nearly dependent functions each moved r²SCAN's repulsion by at most 0.004 eV, and at most 0.7%.", "lab_check": "This sort of pair hasn't been checked against measurements, which we have only for pairs of noble gases. Pairs of noble gases missed our check against 26 curves of 14 pairs, which were fitted to the scattering of fast beams between 1954 and 1974, and mostly come from one review (Leonas, Sov. Phys. Usp. 15, 266 (1973)). At the middles of those curves, from 0.4 to 78 eV, r²SCAN's closest approach is off by a mean 5.4% (the mark was 5%, the signed mean is +3.7% and the worst 13%), CCSD(T)'s by 5.4% and the ZBL formula's by 9.7%. In its changes between pairs, of a mean 0.61 Å, r²SCAN is off by 21% (the mark was a third), with the right sign in 219 of the 222 over 0.1 Å.", "doubts": ["Some of these results are doubtful; see the notes after them."], "free_atoms_in_r²SCAN": {"O": {"spin": 2, "highest_filled_level_eV": -7.9}, "Fe": {"spin": 4, "highest_filled_level_eV": -4.53}}, "energies_eV": [{"distance_Å": 0.125, "r²SCAN": 10137.1, "LDA": 10126.7, "PBE0": 10136.5, "ωB97M-V": 10139.5, "Hartree–Fock": 10144.4, "MP2": 10138.6, "CCSD(T)": 10139.5, "ZBL": 10013.9, "Kr–C": 10234.7, "Molière": 9794.8}, {"distance_Å": 0.15, "r²SCAN": 7349.1, "LDA": 7339.3, "PBE0": 7348.6, "ωB97M-V": 7351.5, "Hartree–Fock": 7355.6, "MP2": 7350.6, "CCSD(T)": 7351.2, "ZBL": 7285.7, "Kr–C": 7465.4, "Molière": 7155.2}, {"distance_Å": 0.2, "r²SCAN": 4178.6, "LDA": 4170.4, "PBE0": 4178.1, "ωB97M-V": 4180.3, "Hartree–Fock": 4182.8, "MP2": 4178.7, "CCSD(T)": 4179.3, "ZBL": 4236.2, "Kr–C": 4385.5, "Molière": 4224.7}, {"distance_Å": 0.25, "r²SCAN": 2579.5, "LDA": 2572.3, "PBE0": 2579.1, "ωB97M-V": 2581.0, "Hartree–Fock": 2582.6, "MP2": 2579.0, "CCSD(T)": 2579.7, "ZBL": 2672.4, "Kr–C": 2807.3, "Molière": 2735.5}, {"distance_Å": 0.3, "r²SCAN": 1707.2, "LDA": 1700.5, "PBE0": 1706.8, "ωB97M-V": 1708.7, "Hartree–Fock": 1709.9, "MP2": 1706.7, "CCSD(T)": 1707.4, "ZBL": 1780.2, "Kr–C": 1899.8, "Molière": 1886.8}, {"distance_Å": 0.35, "r²SCAN": 1189.8, "LDA": 1183.7, "PBE0": 1189.5, "ωB97M-V": 1191.3, "Hartree–Fock": 1192.9, "MP2": 1189.8, "CCSD(T)": 1190.4, "ZBL": 1234.3, "Kr–C": 1337.0, "Molière": 1362.0}, {"distance_Å": 0.4, "r²SCAN": 847.8, "LDA": 842.1, "PBE0": 847.5, "ωB97M-V": 849.1, "Hartree–Fock": 851.5, "MP2": 848.1, "CCSD(T)": 848.8, "ZBL": 882.9, "Kr–C": 968.7, "Molière": 1016.7}, {"distance_Å": 0.45, "r²SCAN": 599.1, "LDA": 593.5, "PBE0": 599.0, "ωB97M-V": 600.3, "Hartree–Fock": 603.1, "MP2": 598.6, "CCSD(T)": 599.9, "ZBL": 647.8, "Kr–C": 718.2, "Molière": 778.3}, {"distance_Å": 0.5, "r²SCAN": 419.4, "LDA": 414.6, "PBE0": 419.2, "ωB97M-V": 420.4, "Hartree–Fock": 423.7, "MP2": 418.5, "CCSD(T)": 419.8, "ZBL": 485.2, "Kr–C": 542.6, "Molière": 607.3}, {"distance_Å": 0.6, "r²SCAN": 211.5, "LDA": 207.8, "PBE0": 211.5, "ωB97M-V": 212.4, "Hartree–Fock": 215.8, "MP2": 210.5, "CCSD(T)": 212.2, "ZBL": 286.2, "Kr–C": 324.0, "Molière": 385.4}, {"distance_Å": 0.7, "r²SCAN": 112.1, "LDA": 108.6, "PBE0": 112.1, "ωB97M-V": 112.7, "Hartree–Fock": 116.8, "MP2": 111.0, "CCSD(T)": 112.5, "ZBL": 177.7, "Kr–C": 202.9, "Molière": 253.9}, {"distance_Å": 0.8, "r²SCAN": 62.02, "LDA": 58.6, "PBE0": 62.09, "ωB97M-V": 62.41, "Hartree–Fock": 67.45, "MP2": 60.97, "CCSD(T)": 62.39, "ZBL": 114.6, "Kr–C": 131.8, "Molière": 171.5}, {"distance_Å": 0.9, "r²SCAN": 34.65, "LDA": 31.32, "PBE0": 34.86, "ωB97M-V": 35.09, "Hartree–Fock": 41.18, "MP2": 33.74, "CCSD(T)": 35.18, "ZBL": 76.13, "Kr–C": 88.21, "Molière": 118.0}, {"distance_Å": 1.0, "r²SCAN": 18.51, "LDA": 15.24, "PBE0": 18.91, "ωB97M-V": 19.08, "Hartree–Fock": 25.67, "MP2": 17.62, "CCSD(T)": 19.17, "ZBL": 51.78, "Kr–C": 60.44, "Molière": 82.26}, {"distance_Å": 1.1, "r²SCAN": 8.501, "LDA": 5.521, "PBE0": 9.291, "ωB97M-V": 9.412, "Hartree–Fock": 15.05, "MP2": 7.683, "CCSD(T)": 9.41, "ZBL": 35.91, "Kr–C": 42.19, "Molière": 57.95}, {"distance_Å": 1.2, "r²SCAN": 1.86, "LDA": -0.148, "PBE0": 2.707, "ωB97M-V": 3.099, "Hartree–Fock": 8.386, "MP2": 1.785, "CCSD(T)": 3.385, "ZBL": 25.32, "Kr–C": 29.91, "Molière": 41.17}, {"distance_Å": 1.3, "r²SCAN": -1.979, "LDA": -3.833, "PBE0": -1.106, "ωB97M-V": -0.739, "Hartree–Fock": 4.355, "MP2": -1.203, "CCSD(T)": -0.498, "ZBL": 18.11, "Kr–C": 21.46, "Molière": 29.46}, {"distance_Å": 1.4, "r²SCAN": -3.988, "LDA": -5.764, "PBE0": -3.113, "ωB97M-V": -2.768, "Hartree–Fock": 1.883, "MP2": -1.914, "CCSD(T)": -2.543, "ZBL": 13.13, "Kr–C": 15.55, "Molière": 21.21}], "closest_approach": {"about": "The turning point of a head-on collision with that energy in the centre-of-mass frame, by interpolating each method's energies.", "values": [{"energy_eV": 1, "distance_Å": {"r²SCAN": 1.218, "LDA": 1.176, "PBE0": 1.238, "ωB97M-V": 1.247, "MP2": 1.219, "CCSD(T)": 1.254, "ZBL": 2.357, "Kr–C": 2.333, "Molière": 2.39}, "formulas'_errors_in_%_of_r²SCAN's_distance": {"ZBL": 93.5, "Kr–C": 91.6, "Molière": 96.2}, "of_the_methods_but_Hartree–Fock": {"spread_in_%_of_r²SCAN's_distance": 6.5, "against_ZBL": "all stop the atoms closer together"}}, {"energy_eV": 3, "distance_Å": {"r²SCAN": 1.179, "LDA": 1.139, "PBE0": 1.194, "ωB97M-V": 1.202, "Hartree–Fock": 1.347, "MP2": 1.173, "CCSD(T)": 1.208, "ZBL": 1.913, "Kr–C": 1.946, "Molière": 2.023}, "formulas'_errors_in_%_of_r²SCAN's_distance": {"ZBL": 62.3, "Kr–C": 65.1, "Molière": 71.7}, "of_the_methods_but_Hartree–Fock": {"spread_in_%_of_r²SCAN's_distance": 5.9, "against_ZBL": "all stop the atoms closer together"}}, {"energy_eV": 10, "distance_Å": {"r²SCAN": 1.082, "LDA": 1.047, "PBE0": 1.091, "ωB97M-V": 1.093, "Hartree–Fock": 1.171, "MP2": 1.072, "CCSD(T)": 1.092, "ZBL": 1.488, "Kr–C": 1.541, "Molière": 1.634}, "formulas'_errors_in_%_of_r²SCAN's_distance": {"ZBL": 37.5, "Kr–C": 42.4, "Molière": 51.0}, "of_the_methods_but_Hartree–Fock": {"spread_in_%_of_r²SCAN's_distance": 4.2, "against_ZBL": "all stop the atoms closer together"}}, {"energy_eV": 30, "distance_Å": {"r²SCAN": 0.924, "LDA": 0.907, "PBE0": 0.925, "ωB97M-V": 0.927, "Hartree–Fock": 0.968, "MP2": 0.919, "CCSD(T)": 0.927, "ZBL": 1.151, "Kr–C": 1.199, "Molière": 1.295}, "formulas'_errors_in_%_of_r²SCAN's_distance": {"ZBL": 24.6, "Kr–C": 29.8, "Molière": 40.1}, "of_the_methods_but_Hartree–Fock": {"spread_in_%_of_r²SCAN's_distance": 2.2, "against_ZBL": "all stop the atoms closer together"}}, {"energy_eV": 100, "distance_Å": {"r²SCAN": 0.719, "LDA": 0.713, "PBE0": 0.719, "ωB97M-V": 0.72, "Hartree–Fock": 0.727, "MP2": 0.717, "CCSD(T)": 0.72, "ZBL": 0.833, "Kr–C": 0.868, "Molière": 0.945}, "formulas'_errors_in_%_of_r²SCAN's_distance": {"ZBL": 15.8, "Kr–C": 20.8, "Molière": 31.5}, "of_the_methods_but_Hartree–Fock": {"spread_in_%_of_r²SCAN's_distance": 0.9, "against_ZBL": "all stop the atoms closer together"}}, {"energy_eV": 300, "distance_Å": {"r²SCAN": 0.548, "LDA": 0.546, "PBE0": 0.548, "ωB97M-V": 0.548, "Hartree–Fock": 0.55, "MP2": 0.547, "CCSD(T)": 0.548, "ZBL": 0.591, "Kr–C": 0.616, "Molière": 0.659}, "formulas'_errors_in_%_of_r²SCAN's_distance": {"ZBL": 7.8, "Kr–C": 12.4, "Molière": 20.3}, "of_the_methods_but_Hartree–Fock": {"spread_in_%_of_r²SCAN's_distance": 0.4, "against_ZBL": "all stop the atoms closer together"}}, {"energy_eV": 1000, "distance_Å": {"r²SCAN": 0.3755, "LDA": 0.3747, "PBE0": 0.3755, "ωB97M-V": 0.3757, "Hartree–Fock": 0.3761, "MP2": 0.3756, "CCSD(T)": 0.3757, "ZBL": 0.3809, "Kr–C": 0.3949, "Molière": 0.403}, "formulas'_errors_in_%_of_r²SCAN's_distance": {"ZBL": 1.4, "Kr–C": 5.2, "Molière": 7.3}, "of_the_methods_but_Hartree–Fock": {"spread_in_%_of_r²SCAN's_distance": 0.3, "against_ZBL": "all stop the atoms closer together"}}, {"energy_eV": 3000, "distance_Å": {"r²SCAN": 0.2335, "LDA": 0.2332, "PBE0": 0.2335, "ωB97M-V": 0.2335, "Hartree–Fock": 0.2336, "MP2": 0.2335, "CCSD(T)": 0.2335, "ZBL": 0.2368, "Kr–C": 0.2421, "Molière": 0.2387}, "formulas'_errors_in_%_of_r²SCAN's_distance": {"ZBL": 1.4, "Kr–C": 3.7, "Molière": 2.2}, "of_the_methods_but_Hartree–Fock": {"spread_in_%_of_r²SCAN's_distance": 0.1, "against_ZBL": "all stop the atoms closer together"}}]}, "momentum_transfer_cross_section": {"about": "The classical scattering integral of 1 − cos θ over the impact area, at that energy in the centre-of-mass frame, by our own quadrature. A calculated curve counts only where it's positive, so the pair's attraction is left out. The nuclear stopping is the energy that the moving atom loses to one at rest, integrated over the impact area, and so is that area times half its loss in a head-on collision. It's for the elements' mean masses, and leaves out electronic stopping.", "values": [{"energy_eV": 100, "area_Å²": {"r²SCAN": 1.94, "LDA": 1.9, "PBE0": 1.94, "ωB97M-V": 1.94, "MP2": 1.92, "CCSD(T)": 1.94, "ZBL": 2.69, "Kr–C": 2.93, "Molière": 3.46}, "formulas'_errors_in_%_of_r²SCAN's_area": {"ZBL": 38.5, "Kr–C": 50.8, "Molière": 78.6}, "nuclear_stopping": {"O on Fe": {"energy_in_the_laboratory_eV": 129, "eV_Å²": {"r²SCAN": 86.4, "ZBL": 120.0}}, "Fe on O": {"energy_in_the_laboratory_eV": 449, "eV_Å²": {"r²SCAN": 302.0, "ZBL": 418.0}}}}, {"energy_eV": 300, "area_Å²": {"r²SCAN": 1.15, "LDA": 1.14, "PBE0": 1.15, "ωB97M-V": 1.15, "MP2": 1.15, "CCSD(T)": 1.15, "ZBL": 1.41, "Kr–C": 1.53, "Molière": 1.8}, "formulas'_errors_in_%_of_r²SCAN's_area": {"ZBL": 22.7, "Kr–C": 33.5, "Molière": 56.6}, "nuclear_stopping": {"O on Fe": {"energy_in_the_laboratory_eV": 386, "eV_Å²": {"r²SCAN": 154.0, "ZBL": 188.0}}, "Fe on O": {"energy_in_the_laboratory_eV": 1347, "eV_Å²": {"r²SCAN": 536.0, "ZBL": 657.0}}}}, {"energy_eV": 1000, "area_Å²": {"r²SCAN": 0.585, "LDA": 0.582, "PBE0": 0.584, "ωB97M-V": 0.585, "MP2": 0.585, "CCSD(T)": 0.585, "ZBL": 0.621, "Kr–C": 0.672, "Molière": 0.735}, "formulas'_errors_in_%_of_r²SCAN's_area": {"ZBL": 6.2, "Kr–C": 15.0, "Molière": 25.7}, "nuclear_stopping": {"O on Fe": {"energy_in_the_laboratory_eV": 1286, "eV_Å²": {"r²SCAN": 260.0, "ZBL": 277.0}}, "Fe on O": {"energy_in_the_laboratory_eV": 4491, "eV_Å²": {"r²SCAN": 909.0, "ZBL": 965.0}}}}, {"energy_eV": 3000, "area_Å²": {"r²SCAN": 0.252, "LDA": 0.251, "PBE0": 0.252, "ωB97M-V": 0.252, "MP2": 0.252, "CCSD(T)": 0.252, "ZBL": 0.259, "Kr–C": 0.275, "Molière": 0.277}, "formulas'_errors_in_%_of_r²SCAN's_area": {"ZBL": 2.8, "Kr–C": 9.1, "Molière": 10.0}, "nuclear_stopping": {"O on Fe": {"energy_in_the_laboratory_eV": 3859, "eV_Å²": {"r²SCAN": 337.0, "ZBL": 346.0}}, "Fe on O": {"energy_in_the_laboratory_eV": 13472, "eV_Å²": {"r²SCAN": 1180.0, "ZBL": 1210.0}}}}]}, "electronic_states": {"about": "In r²SCAN. The screening is the energy as a share of the bare nuclei's repulsion. The spin is the excess of electrons with one spin over those with the other, or 2S. Where S² is well over S(S + 1), the determinant mixes several spin states, and its spin needn't be the true ground state's. Other methods' spins are given where their lowest configuration's differs. A dipole is positive if the second atom's end is. The next configuration's energy is over the lowest's, and is given only where one that was run lies within 1 eV. It has to differ in its numbers of σ, π, δ or φ electrons, or of doubly filled orbitals.", "values": [{"distance_Å": 0.125, "screening": 0.423, "electrons": "16 σ, 14 π, 4 δ", "spin": 2, "S²": 2.05, "highest_filled_level_eV": -6.18, "dipole_D": -1.8, "starts_tried": 9}, {"distance_Å": 0.15, "screening": 0.368, "electrons": "16 σ, 14 π, 4 δ", "spin": 2, "S²": 2.13, "highest_filled_level_eV": -6.27, "dipole_D": -0.95, "starts_tried": 13}, {"distance_Å": 0.2, "screening": 0.279, "electrons": "16 σ, 14 π, 4 δ", "spin": 2, "S²": 2.1, "highest_filled_level_eV": -5.3, "dipole_D": 0.61, "starts_tried": 12}, {"distance_Å": 0.25, "screening": 0.215, "electrons": "16 σ, 14 π, 4 δ", "spin": 2, "S²": 2.08, "highest_filled_level_eV": -5.22, "dipole_D": 0.81, "starts_tried": 12}, {"distance_Å": 0.3, "screening": 0.171, "electrons": "16 σ, 14 π, 4 δ", "spin": 2, "S²": 2.09, "highest_filled_level_eV": -5.48, "dipole_D": 0.43, "starts_tried": 13}, {"distance_Å": 0.35, "screening": 0.139, "electrons": "16 σ, 14 π, 4 δ", "spin": 2, "S²": 2.1, "highest_filled_level_eV": -5.76, "dipole_D": -0.19, "starts_tried": 14}, {"distance_Å": 0.4, "screening": 0.113, "electrons": "16 σ, 14 π, 4 δ", "spin": 2, "S²": 2.1, "highest_filled_level_eV": -5.79, "dipole_D": -0.87, "starts_tried": 15}, {"distance_Å": 0.45, "screening": 0.09, "electrons": "17 σ, 13 π, 4 δ", "spin": 2, "S²": 2.01, "highest_filled_level_eV": -4.29, "dipole_D": 0.17, "spin_in_other_methods": {"LDA": 0, "PBE0": 0, "ωB97M-V": 0, "Hartree–Fock": 4, "MP2": 0, "CCSD(T)": 0}, "next_configuration_eV": 0.17, "starts_tried": 15}, {"distance_Å": 0.5, "screening": 0.07, "electrons": "17 σ, 13 π, 4 δ", "spin": 2, "S²": 2.0, "highest_filled_level_eV": -3.78, "dipole_D": -0.94, "spin_in_other_methods": {"LDA": 0, "ωB97M-V": 0, "CCSD(T)": 0}, "next_configuration_eV": 0.25, "starts_tried": 12}, {"distance_Å": 0.6, "screening": 0.0424, "electrons": "17 σ, 13 π, 4 δ", "spin": 2, "S²": 2.0, "highest_filled_level_eV": -3.65, "dipole_D": -1.88, "spin_in_other_methods": {"LDA": 0}, "next_configuration_eV": 0.33, "starts_tried": 12}, {"distance_Å": 0.7, "screening": 0.0262, "electrons": "17 σ, 13 π, 4 δ", "spin": 2, "S²": 2.0, "highest_filled_level_eV": -3.53, "dipole_D": -2.34, "spin_in_other_methods": {"LDA": 0, "ωB97M-V": 0, "CCSD(T)": 0}, "next_configuration_eV": 0.22, "starts_tried": 12}, {"distance_Å": 0.8, "screening": 0.0166, "electrons": "17 σ, 13 π, 4 δ", "spin": 2, "S²": 2.0, "highest_filled_level_eV": -3.43, "dipole_D": -2.4, "spin_in_other_methods": {"LDA": 0, "PBE0": 0, "ωB97M-V": 0, "MP2": 0, "CCSD(T)": 0}, "next_configuration_eV": 0.02, "starts_tried": 13}, {"distance_Å": 0.9, "screening": 0.0104, "electrons": "18 σ, 12 π, 4 δ", "spin": 0, "S²": 0.0, "highest_filled_level_eV": -4.1, "dipole_D": -3.87, "spin_in_other_methods": {"Hartree–Fock": 2}, "next_configuration_eV": 0.15, "starts_tried": 16}, {"distance_Å": 1.0, "screening": 0.00618, "electrons": "18 σ, 12 π, 4 δ", "spin": 0, "S²": 0.0, "highest_filled_level_eV": -4.4, "dipole_D": -2.69, "spin_in_other_methods": {"Hartree–Fock": 4}, "next_configuration_eV": 0.16, "starts_tried": 16}, {"distance_Å": 1.1, "screening": 0.00312, "electrons": "17 σ, 14 π, 3 δ", "spin": 4, "S²": 6.0, "highest_filled_level_eV": -4.65, "dipole_D": -0.06, "spin_in_other_methods": {"LDA": 0, "ωB97M-V": 0, "MP2": 0, "CCSD(T)": 0}, "next_configuration_eV": 0.22, "starts_tried": 20}, {"distance_Å": 1.2, "screening": 0.000745, "electrons": "17 σ, 14 π, 3 δ", "spin": 4, "S²": 6.01, "highest_filled_level_eV": -4.95, "dipole_D": 0.92, "spin_in_other_methods": {"LDA": 0, "MP2": 0}, "next_configuration_eV": 0.83, "starts_tried": 33}, {"distance_Å": 1.3, "screening": -0.000859, "electrons": "17 σ, 14 π, 3 δ", "spin": 4, "S²": 6.01, "highest_filled_level_eV": -4.96, "dipole_D": 1.9, "spin_in_other_methods": {"MP2": 0}, "starts_tried": 33}, {"distance_Å": 1.4, "screening": -0.00186, "electrons": "17 σ, 14 π, 3 δ", "spin": 4, "S²": 6.01, "highest_filled_level_eV": -4.88, "dipole_D": 2.83, "starts_tried": 38}]}, "convergence_with_the_basis": [{"distance_Å": 0.25, "r²SCAN_eV": {"double_zeta": 2604.9, "triple_zeta": 2579.5, "quadruple_zeta": 2578.7}, "triple_over_quadruple_in_%": 0.0}, {"distance_Å": 0.6, "r²SCAN_eV": {"double_zeta": 216.7, "triple_zeta": 211.5, "quadruple_zeta": 211.1}, "triple_over_quadruple_in_%": 0.2}, {"distance_Å": 0.9, "r²SCAN_eV": {"double_zeta": 35.78, "triple_zeta": 34.65, "quadruple_zeta": 34.57}, "triple_over_quadruple_in_%": 0.2}, {"distance_Å": 1.2, "r²SCAN_eV": {"double_zeta": 2.02, "triple_zeta": 1.86, "quadruple_zeta": 1.85}, "triple_over_quadruple_in_%": 0.5}], "against_VASP": {"about": "How close VASP's PAW files can come. These are other runs than those above: r²SCAN without spin and with Fermi smearing of 0.3 eV, for the pair and its atoms, so that both codes treat spin and occupations alike. The values are free energies. VASP had its PBE-made files, a cubic box of 11 Å and the stated cutoff. Its error is against PySCF with all electrons, and includes those of its frozen cores, its overlapping spheres, its cutoff and its box, and that of PySCF's basis. The box's reached 3.5% in tests with Cs, at 3 eV. VASP's error is given as a percentage only where the all-electron repulsion is over 3 eV. A null is a run that didn't converge or finish, as VASP's may not where its spheres overlap far.", "values": [{"distance_Å": 0.7, "all_electrons_eV": 107.4, "VASP_eV": {"O and Fe at 400 eV": 127.6, "O and Fe_pv at 400 eV": 167.3, "O_h_GW and Fe_sv_GW at 900 eV": 132.2}, "error_in_%": {"O and Fe at 400 eV": 18.8, "O and Fe_pv at 400 eV": 55.8, "O_h_GW and Fe_sv_GW at 900 eV": 23.1}}, {"distance_Å": 0.8, "all_electrons_eV": 57.18, "VASP_eV": {"O and Fe at 400 eV": 74.64, "O and Fe_pv at 400 eV": 91.89, "O_h_GW and Fe_sv_GW at 900 eV": 67.68}, "error_in_%": {"O and Fe at 400 eV": 30.5, "O and Fe_pv at 400 eV": 60.7, "O_h_GW and Fe_sv_GW at 900 eV": 18.4}}, {"distance_Å": 0.9, "all_electrons_eV": 29.83, "VASP_eV": {"O and Fe at 400 eV": 41.25, "O and Fe_pv at 400 eV": 48.48, "O_h_GW and Fe_sv_GW at 900 eV": 33.79}, "error_in_%": {"O and Fe at 400 eV": 38.3, "O and Fe_pv at 400 eV": 62.5, "O_h_GW and Fe_sv_GW at 900 eV": 13.3}}, {"distance_Å": 1.0, "all_electrons_eV": 13.68, "VASP_eV": {"O and Fe at 400 eV": 20.04, "O and Fe_pv at 400 eV": 22.61, "O_h_GW and Fe_sv_GW at 900 eV": 15.08}, "error_in_%": {"O and Fe at 400 eV": 46.5, "O and Fe_pv at 400 eV": 65.3, "O_h_GW and Fe_sv_GW at 900 eV": 10.3}}, {"distance_Å": 1.1, "all_electrons_eV": 3.826, "VASP_eV": {"O and Fe at 400 eV": 7.063, "O and Fe_pv at 400 eV": 7.708, "O_h_GW and Fe_sv_GW at 900 eV": 4.296}, "error_in_%": {"O and Fe at 400 eV": 84.6, "O and Fe_pv at 400 eV": 101.4, "O_h_GW and Fe_sv_GW at 900 eV": 12.3}}, {"distance_Å": 1.2, "all_electrons_eV": -2.05, "VASP_eV": {"O and Fe at 400 eV": -0.432, "O and Fe_pv at 400 eV": -0.394, "O_h_GW and Fe_sv_GW at 900 eV": -1.893}}, {"distance_Å": 1.3, "all_electrons_eV": -5.355, "VASP_eV": {"O and Fe at 400 eV": -4.512, "O and Fe_pv at 400 eV": -4.603, "O_h_GW and Fe_sv_GW at 900 eV": -5.291}}, {"distance_Å": 1.4, "all_electrons_eV": -7.017, "VASP_eV": {"O and Fe at 400 eV": -6.565, "O and Fe_pv at 400 eV": -6.653, "O_h_GW and Fe_sv_GW at 900 eV": -6.989}}, {"distance_Å": 1.5, "all_electrons_eV": -7.655, "VASP_eV": {"O and Fe at 400 eV": -7.413, "O and Fe_pv at 400 eV": -7.472, "O_h_GW and Fe_sv_GW at 900 eV": -7.643}}, {"distance_Å": 1.6, "all_electrons_eV": -7.679, "VASP_eV": {"O and Fe at 400 eV": -7.544, "O and Fe_pv at 400 eV": -7.58, "O_h_GW and Fe_sv_GW at 900 eV": -7.674}}, {"distance_Å": 1.8, "all_electrons_eV": -6.844, "VASP_eV": {"O and Fe at 400 eV": -6.784, "O and Fe_pv at 400 eV": -6.803, "O_h_GW and Fe_sv_GW at 900 eV": -6.84}}]}, "notes_on_the_results": {"doubts": ["At 1.1, 1.2 Å MP2 is over 1.5 eV and over 10% from CCSD(T), so its second order isn't enough there."]}, "run_times": ["a free atom's levels in PySCF, in r²SCAN and then Hartree–Fock, to choose its frozen core, 2 runs (1 atoms): 2 to 9 s each on 16 vCPUs (AMD EPYC).", "all-electron runs of a free atom in PySCF: a search of its configurations in r²SCAN, and then LDA, PBE0, ωB97M-V, Hartree–Fock, MP2 and CCSD(T), 2 runs (1 atoms): 5 to 132 s each on 16 vCPUs (AMD EPYC).", "all-electron runs of the pair at each distance in PySCF: a search of its configurations in r²SCAN, and then LDA, PBE0, ωB97M-V, Hartree–Fock, MP2 and CCSD(T) (2 atoms): 3,953 s on 16 vCPUs (Intel Xeon).", "a search of the pair's configurations, in all-electron Hartree–Fock in PySCF (2 atoms): 298 s on 16 vCPUs (Intel Xeon).", "all-electron runs of a free atom in PySCF, from each high-spin filling of its s and d orbitals: r²SCAN, LDA, PBE0, ωB97M-V, Hartree–Fock, MP2 and CCSD(T) (1 atoms): 222 s on 16 vCPUs (Intel Xeon).", "all-electron r²SCAN single points without spin in PySCF, of the pair and its atoms (2 atoms): 59 s on 16 vCPUs (AMD EPYC)."]}